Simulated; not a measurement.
{"formula": "V12Sn3As", "space_group": "Pmmm", "property": "Mössbauer parameters", "of": {"nucleus": "119Sn"}, "method": {"name": "r²SCAN", "program": "dft", "known_error": "In our tests its isomer shifts missed 27 measured ones by 0.12 mm/s on average, and its splittings were typically a quarter off, and too large for tin(II)."}, "notes": ["The parameters are for atoms at rest. Velocities are for the γ ray of 23.87 keV. The splitting has the sign of eQVzz, for the excited level's tabulated quadrupole moment Q of −132 mb (Stone, IAEA, INDC(NDS)-0833, 2021). A site's number counts its element's sites in the structure's order.", "The hyperfine field rests on the calculated magnetic order, leaves out its orbital and dipolar parts, and isn't given as a value. At Sb in Pd₂MnSb it was 15% too large (Phys. Rev. C 13, OSTI 7362589).", "The isomer shift is against CaSnO₃ or SnO₂, from the density at the nucleus by a straight line that is fitted to the measured shifts of 27 sites. How well it ranks similar crystals hasn't been tested.", "Spin–orbit coupling is left out, which can move the gradients at and beside Sn. In our tests it moved some heavy elements' by next to nothing, and Bi's in Bi₂Se₃ by over half.", "The gradients are those of the magnetic state, whose order, uneven filling of the orbitals or slight distortion can give a site a gradient or an asymmetry that the structure's symmetry forbids.", "The remaining notes are on the crystal's structure and ground state.", "r²SCAN can give a metal moments that are too large, or that the real one lacks, and can choose the wrong order."], "structure": {"cell": {"a": 4.895, "b": 4.897, "c": 9.804}, "sites": [["V", "2i", 0.2492, 0, 0], ["V", "2j", 0.2637, 0, 0.5], ["V", "2r", 0, 0.5, 0.1265], ["V", "2r", 0, 0.5, 0.3819], ["V", "4v", 0.5, 0.2572, 0.262], ["Sn", "1f", 0.5, 0.5, 0], ["Sn", "2q", 0, 0, 0.2525], ["As", "1h", 0.5, 0.5, 0.5]], "relaxed_in": "r²SCAN", "starting_structure": "a calculated one, made by putting other elements into a structure from the Materials Project or the Crystallography Open Database and relaxing it with the learned potential PET-OMat"}, "values": {"sites": {"Sn1": {"isomer_shift_mm_per_s": 1.45, "quadrupole_splitting_mm_per_s": -0.4, "Vzz_1e21_V_per_m2": 4.74, "asymmetry": 0.26, "Vzz_axis": "along c", "contact_hyperfine_field_T": null}, "Sn2": {"isomer_shift_mm_per_s": 1.43, "quadrupole_splitting_mm_per_s": 0.04, "Vzz_1e21_V_per_m2": -0.51, "asymmetry": 0.27, "Vzz_axis": "at 27° to its shortest bond (to V)", "contact_hyperfine_field_T": null}}, "mean_isomer_shift_mm_per_s": 1.43}, "ground_state": {"method": "r²SCAN", "program": "dft", "energy_above_hull_meV_per_atom": 36, "magnetic_order": "antiferromagnetic"}, "notes_on_the_results": {"notes": ["At Sn1 the calculation gives a contact hyperfine field of zero.", "At Sn2 the calculation gives a contact hyperfine field of zero.", "By Löwdin's projections, Sn1's valence shell holds 1.33 s and 3.41 p electrons, of which the p orbital along the axis of Vzz holds 1.12 electrons, and the two across it 1.15 each on average; Sn2's valence shell holds 1.31 s and 3.41 p electrons, of which the p orbital along the axis of Vzz holds 1.14 electrons, and the two across it 1.14 each on average. These counts move charge from anions to cations, so they compare only between sites with like neighbours, and to about 0.03 electron. In our tests an imbalance of under 0.2 electron followed the gradient poorly. In a few test crystals an s electron was worth about +3.6 mm/s of shift, and a p electron −0.4."]}, "run_times": {"this_property": ["r²SCAN single point with electric field gradients, 2 runs (32 atoms, spin-polarised): 2.3 min (108 k-points) and 4.8 min (224 k-points) on 16 vCPUs (AMD EPYC).", "r²SCAN single point (32 atoms, 192 k-points, spin-polarised): 4.6 min on 16 vCPUs (AMD EPYC).", "Together these used 3.1 vCPU-hours."]}}